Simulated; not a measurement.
{"formula": "CaRh6P4", "space_group": "P-6m2", "property": "plasma frequency and Fermi velocity", "method": {"name": "r²SCAN", "program": "The DFT code and BoltzTraP2 26.3.1", "known_error": "In our tests on 28 metals, its plasma frequencies missed the measured ones by 13% in the median and were mostly too high, most of all in the magnets Fe and FeSn, at 1.7 and 2.6 times the measured."}, "notes": ["BoltzTraP2 interpolated the bands from 4788 irreducible k-points. The sums over the Fermi surface are at 300 K, without spin–orbit coupling. The plasma frequency is Drude's, unscreened. All electrons are taken to have one mean free path λ, which isn't calculated. Correlations that make electrons heavier are left out."], "values": {"plasma_frequency_eV": 2.9, "rms_fermi_velocity_1e5_m_per_s": 3.06, "resistivity_times_mean_free_path_1e-16_ohm_m2": 18.8, "lowest_plasma_frequency_eV": 2.87, "highest_plasma_frequency_eV": 2.92, "resistivity_times_mean_free_path_along_best_axis_1e-16_ohm_m2": 18.7, "resistivity_times_mean_free_path_along_worst_axis_1e-16_ohm_m2": 18.9}, "structure": {"cell": {"a": 6.984, "c": 3.669}, "sites": [["Ca", "1a", 0, 0, 0], ["Rh", "3j", 0.5337, 0.4663, 0], ["Rh", "3k", 0.1987, 0.8013, 0.5], ["P", "1c", "1/3", "2/3", 0], ["P", "3k", 0.8116, 0.1884, 0.5]], "relaxed_in": "r²SCAN", "starting_structure": "a calculated one from the Open Quantum Materials Database"}, "ground_state": {"method": "r²SCAN", "program": "dft", "energy_above_hull_meV_per_atom": 41, "magnetic_order": "none"}, "notes_on_the_results": {"notes": ["The plasma frequency is 2.92 eV in the ab plane and 2.87 along c, with a root mean square of 2.90. On their own k-mesh, these sums have 0.49 states per eV and atom at the Fermi level.", "The resistivity times λ is 18.7 × 10⁻¹⁶ Ω m² in the ab plane and 18.9 along c, with a harmonic mean of 18.8."]}, "run_times": {"this_property": ["r²SCAN single point with band energies (11 atoms, 396 k-points, bands at 56 k-points): 27 s on 4 vCPUs (AMD EPYC).", "r²SCAN single point with band energies, 14 runs (11 atoms, 396 k-points): from 13 s (bands at 140 k-points) to 50 s (bands at 910 k-points) on 16 vCPUs (AMD EPYC), summing to 6.6 min.", "BoltzTraP2, band interpolation and Boltzmann transport, 5 runs (11 atoms, 4 bands): from 4 s (56 irreducible k-points) to 30 s (1,820 irreducible k-points) on 4 vCPUs (AMD EPYC), summing to 51 s.", "BoltzTraP2, band interpolation and Boltzmann transport (11 atoms, 4 bands, 4,788 irreducible k-points): 2.5 min on 32 vCPUs (AMD EPYC).", "Together these used 3.2 vCPU-hours."]}}